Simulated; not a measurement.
{"molecule": "Cu(OAc)", "what": "How (acetato)copper ionises, takes up an electron and breaks into ions, in the gas", "formula": "C2H3CuO2", "ligands": {"OAc": "acetato"}, "about": "Each species is calculated as one molecule in vacuum, in its lowest form found. Molecules are chosen to fill series, and some have never been made.", "series": ["The ions of M(OAc), in the gas", "The ions of CuX, in the gas", "Ions by the loss of OAc from M(OAc), in the gas", "Ions by the loss of X from CuX, in the gas"], "method": {"program": "PySCF 2.15.1, with density fitting. Our own code converges most of its orbitals, by direct minimisation, moves the atoms, and does some of its sums in a faster order.", "structures": "Relaxed in ωB97X-D3(BJ) and def2-TZVP (def2-SVP on C and H past 12 atoms), with core potentials beyond Kr, and with diffuse s and p functions for an anion. Differences of its forces gave the harmonic vibrations. Hirshfeld's charges and spins rest on spherical, spin-restricted Hartree–Fock atoms in their ground configurations, with fractional fillings.", "search": "A neutral's shapes, conformers and spins were searched with the learned potential OrbMol-v2, and then with DFT. Each ion was relaxed in its likely spins, first in def2-SVP, from the neutral's structure, from forms that the potential proposed and, with up to 8 atoms, from stretched and bent ones. It's the lowest form that any start reached, even if its bonds changed. Other isomers weren't searched for, and may lie lower. For Cu(OAc)⁻, a low form with other bonds that the search had passed over was then tried in ωB97M-V. Whatever its spin, such a further form is given only if, with the shared terms, it's over 0.05 eV below the first in ωB97M-V, and below it in another functional too.", "energies": "Differences of single points on those structures, with all electrons and scalar relativity (X2C), in x2c-TZVPPall with diffuse s, p and d functions (on H, x2c-TZVPall with a diffuse s). Each electronic state is the lowest found in ωB97X-D3(BJ), and the other methods start from it. Open shells are unrestricted, and so is a singlet where that was found to lower it. The main method is ωB97M-V, whose VV10 term is added after convergence, and B2GP-PLYP is a double hybrid. Each species has the spin that is lowest in ωB97M-V, unless all three other functionals put another lower. PBE0, and r²SCAN more so, tend to spread a hole or an extra electron too widely, which makes such ions too stable. An anion counts only if it holds its electron, in ωB97M-V and at its own structure, since the energy of one that doesn't depends on the basis.", "CCSD(T)": "On BHandHLYP's determinant of the same state, in x2c-QZVPPall with diffuse s to f functions (on H, x2c-TZVPPall with diffuse s and p). The empty orbitals are cut to the natural ones with fillings over about 10⁻⁴, and MP2 adds the rest. The valence is correlated, with the outer core of groups 1 to 12 and the filled d shell of groups 13 and 14. It isn't extrapolated to a complete basis.", "shared_terms": "Every method's value includes the same spin–orbit shift, from two-component X2C with Boettger's screening, in a split-valence basis, with 30% exact and 70% non-collinear Slater exchange, whose spin part is scaled where a transition metal's spin would otherwise change. In tests that scaling itself lowered a state by up to 0.14 eV (2% of an ionisation energy), and which states had it isn't recorded. The shift can also miss much of a degenerate level's lowering, which matters most in small radicals of heavy metals. Adiabatic values and thresholds are for 0 K, with the same unscaled zero-point energies. Vertical ones have none. An affinity is positive where the anion lies below the neutral.", "neutrals_whose_search_was_refined_in_PBE0-D3(BJ)_in_dft": ["Cu(OAc)", "OAc"]}, "checks_against_measurements": ["On 24 measured vertical ionisation energies of transition metals' compounds (d⁰ and d¹⁰ halides and oxides, metallocenes and two carbonyls), ωB97M-V is off by a mean of 0.22 eV (2.3%), which passes the limit of 5% that was set beforehand, as do its trends. It had no case like this one, so this counts as unchecked.", "On 23 measured adiabatic ionisation energies of transition metals' compounds (small oxides, carbonyls, Cp compounds and three monofluorides), ωB97M-V is off by a mean of 0.22 eV (2.9%), which passes the limit of 5% that was set beforehand, as do its trends. It had no case like this one, so this counts as unchecked.", "On 36 measured adiabatic electron affinities of transition metals' compounds (mostly oxides and carbonyls, with only two halides), ωB97M-V is off by a mean of 0.20 eV (9.8%), which passes the limit of 12% that was set beforehand, as do its trends. It had no case like this one, so this counts as unchecked.", "On 14 measured vertical detachment energies (two thirds of them of metal halides' closed-shell anions), ωB97M-V is off by a mean of 0.13 eV (2.7%), but that is too few to judge. It gave no value for 1 more. Its mean signed error is -2.0%, and its largest is 0.22 eV. Its differences between related molecules are 17% off, and 5 of the 5 that are clearly not zero have the right sign. The other methods' mean errors are PBE0-D3(BJ) 11.1% on 14, r²SCAN-D4 15.0% on 14, B2GP-PLYP-D3(BJ) 5.4% on 14, CCSD(T) 1.2% on 14.", "On 16 measured thresholds of dissociative ionisation (of halomethanes, three hydrides and three carbonyls), ωB97M-V is off by a mean of 0.25 eV (2.1%), which passes the limit of 3% that was set beforehand, as do its trends. It had no case like this one, so this counts as unchecked.", "Vertical affinities and the other thresholds have no check of their own."], "check_of_the_search": "120 of these molecules, of up to 25 atoms, were drawn at random and calculated again from other starts, with twice the search. Of 63 main-group ones, 59 kept their ionisation energies and adiabatic affinity within 0.05 eV (about 0.5% of an ionisation energy), and in 1 a value changed by over 0.2 eV or only one search found the ion. Of 57 with a transition metal, 54 kept their ionisation energies and adiabatic affinity within 0.05 eV (about 0.5% of an ionisation energy), and in none a value changed by over 0.2 eV or only one search found the ion.", "check_in_a_second_code": "Psi4 1.11 repeated ωB97M-V's single points for 56 small molecules drawn at random, from its own first guess and with no search for the electronic state. Of 99 adiabatic ionisation energies and affinities, 88 agree within 0.02 eV (about 0.2% of an ionisation energy, or 1% of an affinity), and 9 differ by over 0.1 eV. In 8 of those Psi4's total energies are the higher, as they would be if it stopped in a higher state. The median difference is 0.3 meV. ", "doubts": ["Some of these results are doubtful; see the notes after them."], "ionisation": {"vertical_ionisation_energy": {"eV": {"ωB97M-V": 8.93, "PBE0-D3(BJ)": 8.68, "r²SCAN-D4": 8.4, "B2GP-PLYP-D3(BJ)": 9.73, "CCSD(T)": 9.15}, "agreement": "They agree on its sign, and span 1.33 eV (15% of ωB97M-V's).", "of_which_eV": {"spin–orbit": 0.0}}, "adiabatic_ionisation_energy": {"eV": {"ωB97M-V": 8.51, "PBE0-D3(BJ)": 8.29, "r²SCAN-D4": 8.03, "B2GP-PLYP-D3(BJ)": 9.22, "CCSD(T)": 8.71}, "agreement": "They agree on its sign, and span 1.19 eV (14% of ωB97M-V's).", "of_which_eV": {"zero-point": 0.0, "spin–orbit": 0.0}}, "the_ion's_relaxation_from_the_neutral's_structure_in_ωB97M-V_eV": -0.41, "the_orbital_that_is_emptied_in_ωB97M-V": {"percent_on": {"O 2p": 54, "Cu 3d": 42}, "rms_radius_Å": 1.5, "without_that_electron_it_is_a": "doublet"}}, "attachment": {"vertical_electron_affinity": {"eV": {"ωB97M-V": 0.74, "PBE0-D3(BJ)": 0.89, "r²SCAN-D4": 1.08, "B2GP-PLYP-D3(BJ)": 0.8, "CCSD(T)": 0.83}, "agreement": "They agree on its sign, and span 0.34 eV (46% of ωB97M-V's).", "of_which_eV": {"spin–orbit": 0.0}}, "adiabatic_electron_affinity": {"the_ion_is": "rearranged", "eV": {"ωB97M-V": 1.02, "PBE0-D3(BJ)": 1.18, "r²SCAN-D4": 1.37, "B2GP-PLYP-D3(BJ)": 1.11, "CCSD(T)": 1.07}, "agreement": "They agree on its sign, and span 0.35 eV (34% of ωB97M-V's).", "of_which_eV": {"zero-point": 0.02, "spin–orbit": 0.0}}, "anion's_vertical_detachment_energy": {"the_ion_is": "rearranged", "eV": {"ωB97M-V": 1.86, "PBE0-D3(BJ)": 1.97, "r²SCAN-D4": 2.14, "B2GP-PLYP-D3(BJ)": 1.92, "CCSD(T)": 1.93}, "agreement": "They agree on its sign, and span 0.28 eV (15% of ωB97M-V's).", "of_which_eV": {"spin–orbit": 0.0}}, "the_ion's_relaxation_from_the_neutral's_structure_in_ωB97M-V_eV": -0.26, "the_extra_electron's_orbital_in_the_relaxed_anion_in_ωB97M-V": {"percent_on": {"Cu 4s": 76, "O 2p": 6, "beyond the free atoms' filled and partly filled shells": 12}, "rms_radius_Å": 2.1, "without_that_electron_it_is_a": "singlet"}, "notes": ["Cu(OAc)⁻ has 1 stretched or broken Cu–O bond (4.08 Å).", "A spectrum is unlikely to show the adiabatic value, since that form is so unlike the neutral, and a barrier may lie between them.", "In the search's def2-SVP, the lowest form with the neutral's bonds is a doublet 0.1 eV higher, which may not be a minimum."]}, "breaking": {"a_threshold_is": "The least energy that an electron has to bring, for two parts at rest in their lowest forms. An ion can appear later than that, since no barrier or rate of breaking is calculated, and attachment happens only at the molecule's resonances, which aren't calculated either. A negative threshold means that the step gives out energy. To break a bond into neutrals or an ion pair, an electron usually has to excite the molecule first, which can take several eV more than the energy given. Only the breaks that are listed were calculated, and another, such as one within a ligand or the loss of H2 or HX, may need less.", "breaks": [{"parts": [{"species": "Cu", "name": "copper atom", "spins": {"Cu": "doublet", "Cu⁺": "singlet", "Cu⁻": "singlet"}, "in_ωB97M-V_eV": {"adiabatic ionisation energy": 7.7, "adiabatic electron affinity": 1.09}}, {"species": "OAc", "name": "the neutral radical of the acetato ligand", "spins": {"OAc": "doublet", "OAc⁺": "singlet", "OAc⁻": "singlet"}, "in_ωB97M-V_eV": {"adiabatic ionisation energy, to OAc⁺ (rearranged)": 7.61, "adiabatic electron affinity": 3.23}, "notes": ["OAc⁺ has 1 stretched or broken C–C bond (2.47 Å) and 1 new C–O contact at a bonding distance (1.56 Å).", "In the search's def2-SVP, the lowest form with the neutral's bonds is a triplet 3.3 eV higher, which may not be a minimum."]}], "thresholds": [{"bond dissociation energy at 0 K": "Cu(OAc) → Cu + OAc", "eV": {"ωB97M-V": 3.57, "PBE0-D3(BJ)": 3.17, "r²SCAN-D4": 3.14, "B2GP-PLYP-D3(BJ)": 3.41, "CCSD(T)": 3.69}, "agreement": "They agree on its sign, and span 0.55 eV (15% of ωB97M-V's).", "of_which_eV": {"zero-point": -0.1, "spin–orbit": 0.0}}, {"dissociative ionisation": "e⁻ + Cu(OAc) → Cu⁺ + OAc + 2 e⁻", "eV": {"ωB97M-V": 11.27, "PBE0-D3(BJ)": 11.16, "r²SCAN-D4": 11.42, "B2GP-PLYP-D3(BJ)": 11.24, "CCSD(T)": 11.43}, "agreement": "They agree on its sign, and span 0.27 eV (2% of ωB97M-V's).", "of_which_eV": {"zero-point": -0.1, "spin–orbit": 0.0}, "dissociation_energy_of_Cu(OAc)⁺_into_these_in_ωB97M-V_eV": 2.76}, {"dissociative ionisation": "e⁻ + Cu(OAc) → Cu + OAc⁺ (rearranged) + 2 e⁻", "eV": {"ωB97M-V": 11.18, "PBE0-D3(BJ)": 11.04, "r²SCAN-D4": 11.16, "B2GP-PLYP-D3(BJ)": 11.03, "CCSD(T)": 11.34}, "agreement": "They agree on its sign, and span 0.31 eV (3% of ωB97M-V's).", "of_which_eV": {"zero-point": 0.0, "spin–orbit": 0.0}, "dissociation_energy_of_Cu(OAc)⁺_into_these_in_ωB97M-V_eV": 2.67}, {"dissociative attachment": "e⁻ + Cu(OAc) → Cu⁻ + OAc", "eV": {"ωB97M-V": 2.48, "PBE0-D3(BJ)": 2.08, "r²SCAN-D4": 1.9, "B2GP-PLYP-D3(BJ)": 2.35, "CCSD(T)": 2.46}, "agreement": "They agree on its sign, and span 0.58 eV (23% of ωB97M-V's).", "of_which_eV": {"zero-point": -0.1, "spin–orbit": 0.0}, "dissociation_energy_of_Cu(OAc)⁻_into_these_in_ωB97M-V_eV": 3.5}, {"dissociative attachment": "e⁻ + Cu(OAc) → Cu + OAc⁻", "eV": {"ωB97M-V": 0.34, "PBE0-D3(BJ)": 0.15, "r²SCAN-D4": 0.28, "B2GP-PLYP-D3(BJ)": 0.25, "CCSD(T)": 0.44}, "agreement": "They agree on its sign, and span 0.29 eV (85% of ωB97M-V's).", "of_which_eV": {"zero-point": -0.06, "spin–orbit": 0.0}, "dissociation_energy_of_Cu(OAc)⁻_into_these_in_ωB97M-V_eV": 1.37}, {"ion pair": "e⁻ + Cu(OAc) → Cu⁺ + OAc⁻ + e⁻", "eV": {"ωB97M-V": 8.04, "PBE0-D3(BJ)": 8.14, "r²SCAN-D4": 8.55, "B2GP-PLYP-D3(BJ)": 8.08, "CCSD(T)": 8.18}, "agreement": "They agree on its sign, and span 0.51 eV (6% of ωB97M-V's).", "of_which_eV": {"zero-point": -0.06, "spin–orbit": 0.0}}]}], "notes": ["In ωB97M-V the lowest dissociative ionisation here is e⁻ + Cu(OAc) → Cu + OAc⁺ (rearranged) + 2 e⁻, at 11.18 eV. It's the lowest in the other methods too.", "Of the thresholds given, the lowest whose ion keeps its own bonds is e⁻ + Cu(OAc) → Cu⁺ + OAc + 2 e⁻, at 11.27 eV.", "In ωB97M-V the lowest dissociative attachment here is e⁻ + Cu(OAc) → Cu + OAc⁻, at 0.34 eV. It's the lowest in the other methods too."]}, "structures": [{"species": "Cu(OAc)", "spin": "singlet", "in_ωB97X-D3(BJ)": {"parts": [{"part": "Cu", "count": 1, "Hirshfeld_charge_e": 0.48}, {"part": "OAc", "count": 1, "distances_Å": {"Cu–O": [2.07, 2.071]}, "Hirshfeld_charge_e": -0.49}], "angles_degrees": {"O–Cu–O": [64]}, "zero_point_energy_eV": 1.386, "harmonic_wavenumbers_cm⁻¹": "37i 135 167 316 453 627 705 965 1036 1080 1387 1468 1480 1511 1590 3084 3159 3190", "atoms_Å": "Cu 0.000 0.000 0.000; O 1.195 1.318 1.060; C 1.172 0.477 2.007; C 1.892 0.792 3.294; O 0.536 -0.614 1.902; H 2.217 -0.127 3.782; H 2.736 1.454 3.105; H 1.193 1.305 3.959"}}, {"species": "Cu(OAc)⁺", "spin": "doublet", "⟨S²⟩_in_ωB97M-V": 0.76, "starts_relaxed": {"by the learned potential": 18, "by DFT": 3}, "in_ωB97X-D3(BJ)": {"parts": [{"part": "Cu", "count": 1, "Hirshfeld_charge_e": 0.92, "Hirshfeld_spin": 0.44}, {"part": "OAc", "count": 1, "distances_Å": {"Cu–O": [1.916, 1.916]}, "Hirshfeld_charge_e": 0.08, "Hirshfeld_spin": 0.56}], "angles_degrees": {"O–Cu–O": [67]}, "zero_point_energy_eV": 1.383, "harmonic_wavenumbers_cm⁻¹": "20 160 279 332 482 606 730 953 1006 1072 1342 1401 1460 1462 1567 3079 3159 3200", "atoms_Å": "Cu 0.000 0.000 0.000; O -0.311 0.743 1.739; C -1.453 0.165 1.795; C -2.389 0.285 2.926; O -1.692 -0.517 0.736; H -2.915 -0.659 3.070; H -1.854 0.588 3.826; H -3.126 1.053 2.669"}}, {"species": "Cu(OAc)⁻", "spin": "doublet", "⟨S²⟩_in_ωB97M-V": 0.75, "starts_relaxed": {"by the learned potential": 14, "by DFT": 4}, "in_ωB97X-D3(BJ)": {"parts": [{"part": "Cu", "count": 1, "Hirshfeld_charge_e": -0.26, "Hirshfeld_spin": 0.92}, {"part": "OAc", "count": 1, "distances_Å": {"Cu–O": [1.943, 4.077]}, "Hirshfeld_charge_e": -0.74, "Hirshfeld_spin": 0.08}], "angles_degrees": {"O–Cu–O": [14]}, "zero_point_energy_eV": 1.37, "harmonic_wavenumbers_cm⁻¹": "73 108 109 286 457 618 667 932 1025 1061 1352 1415 1469 1486 1701 3057 3127 3149", "atoms_Å": "Cu 0.000 0.000 0.000; O 3.712 -1.671 0.231; C 2.547 -1.338 0.461; C 1.866 -1.856 1.735; O 1.833 -0.578 -0.286; H 2.545 -2.493 2.303; H 1.545 -1.010 2.349; H 0.966 -2.415 1.467"}}], "notes_on_the_results": {"doubts": ["The double hybrid lies 0.80 eV outside the other functionals' range for the vertical ionisation energy (and over 0.6 eV for the adiabatic ionisation energy). Either side may be wrong, as where one determinant describes a species badly."]}, "run_times": ["ωB97X-D3(BJ) relaxations of a neutral species, with its vibrations, and its single points in four functionals and with spin–orbit coupling, and its ions at that structure, its Hartree–Fock orbitals and its dipole in small fields, in PySCF, 3 runs (1 to 8 atoms): 34 to 1,061 s each on 4 vCPUs (AMD EPYC).", "CCSD(T) in a quadruple-zeta basis, in PySCF, 6 runs (8 atoms): 259 to 2,261 s each on 16 vCPUs (AMD EPYC, Intel Xeon).", "search over the ions' shapes, conformers and spins, with the learned potential OrbMol-v2, 2 runs (7 to 8 atoms): 17 to 53 s each on 4 vCPUs (AMD EPYC).", "ωB97X-D3(BJ) relaxations of a cation, with its vibrations, and its single points in four functionals and with spin–orbit coupling, in PySCF, 3 runs (1 to 8 atoms): 14 to 909 s each on 4 vCPUs (AMD EPYC).", "ωB97X-D3(BJ) relaxations of an anion, with its vibrations, and its single points in four functionals and with spin–orbit coupling, in PySCF, 4 runs (1 to 8 atoms): 33 to 1,304 s each on 4 vCPUs (AMD EPYC).", "CCSD(T) in a quadruple-zeta basis, in PySCF, 3 runs (1 atoms): 12 to 32 s each on 4 vCPUs (AMD EPYC).", "CCSD(T) in a quadruple-zeta basis, in PySCF, 3 runs (7 atoms): 28 to 250 s each on 8 vCPUs (AMD EPYC)."]}